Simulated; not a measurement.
{"step": "H2* → 2 H*", "covered_by": "I*, 10 in the cell, or 7.3 a nm²", "face": "γ-TiAl(110)", "about": "Part of a network of reactions for the thermal atomic layer deposition of TiAl on itself. The slab was cut from the crystal at rev-vdW-DF2's lattice (a = 2.808, c = 4.064 Å), and is 8.4 Å thick, with its lowest 57% of atoms held and Al outermost. Its indices are those of the usual four-atom cell, whose a is √2 times that one. In rev-vdW-DF2 it had the lowest surface energy, by only 1 to 3%, of 8 endings of 5 low-index faces that aren't polar, each in its smallest cell, at chemical potentials midway between those of the film's equilibria with its two neighbouring solids. In rev-vdW-DF2's tests of this slab with Cl, CO and an adatom, a finer k-mesh than the energies' moved an energy of adsorption by up to 0.02 eV (1.3%), a wider cell (where the site was the same) by 0.02 eV (1.4%), and more held layers by 0.09 eV (6.0%), where the percentages are of those energies' mean size. The film is taken to be this form of the crystal, though it may grow in another, or be amorphous. The clean slab has no moment in rev-vdW-DF2, but r²SCAN+rVV10 has a magnetic state that is 5 meV an atom lower, which isn't used.", "method": "Plane-wave PAW DFT in our DFT code. rev-vdW-DF2 made the structures and vibrations, from starts that learned potentials proposed, and r²SCAN+rVV10, optB88-vdW and RPBE are single points on those structures. optB88-vdW is close kin to rev-vdW-DF2, so their agreement shows little. RPBE has no dispersion, so it binds large fragments too weakly, to the slab and to each other. A star marks what is adsorbed. Energies are electronic, with no zero-point energy unless they say so. PET-MAD ran with D3 dispersion. The slab is Al48Ti36, with its lowest 48 atoms held, in a cell of 1.37 nm² by 25 Å, with a dipole correction. Its k-mesh is 2×2 shifted for structures and 3×3 for energies, which are extrapolated from a Gaussian smearing of 0.2 eV. Each energy had a search for lower electronic states. rev-vdW-DF2's also tested for a magnet, and the other methods have spin only where it found one. In a bond or a structure the slab's atoms are marked (s) and the layer's (l), and z is from the slab's highest atom under the layer alone. Atoms count as bonded within 1.22 times the sum of their covalent radii plus 0.1 Å, and hollows of different stacking aren't told apart. Wavenumbers are with the slab held still, so by the reduced mass the stretch of a bond to one of its atoms is too low, by up to about half where that atom is much the lighter. The layer is held still too, so the stretch of a heavy atom's bond to one of its light atoms can be several times too low. The layer's copies are spectators, and whatever the equation names is added to them. Every structure has that same count, which stay whole on the slab but are arranged anew, and its energy is taken against the layer alone, as its own search arranged it, which needn't be the lowest way. What is added can squeeze the spectators into the rest of a small cell, which can cost more than on a wide face at this coverage. Only a metal atom that is added, bare or in a complex, may bond to spectators, and not if one of its ligands is their like. Any other bond to one counts as another species, and so as another step. Whether such a layer would form, or last at a process's temperature, isn't tested here. Each reactant and product is at its lowest found, in a cell of its own with the whole layer. But H2* was sought by landing the free molecule, so a lower form may lie behind a barrier. A path may pass through such a form, and the values still count from the given one.", "the_layer_alone_in_rev-vdW-DF2": {"copies_by_their_bonds": {"I to 1 Al": 4, "I to 2 Al": 4, "I to 1 Al and 2 Ti": 1, "I to 2 Al and 2 Ti": 1}, "it_rebuilds_the_face": "It moves atoms of the slab by up to about 1.8 Å."}, "search": "The learned potential PET-MAD began 18 scans and 40 guesses with the bonds half made, tried tops in 128 further arrangements of the spectators, and refined the lowest. DFT tried 2 of its lowest paths, and a lower one may exist. Moves between sites, of the spectators too, are taken to be faster than the step.", "known_errors": ["Against 15 barriers of small molecules on Ru, Rh, Ir and NiAl, derived from measurements (three are those of functionals that match molecular beams, one of them RPBE), the mean absolute error was 0.41 eV (46% of the mean size) in rev-vdW-DF2, 0.50 (55%) in r²SCAN+rVV10, 0.35 (39%) in optB88-vdW and 0.16 (18%) in RPBE. On average rev-vdW-DF2 put the 7 from the gas 0.56 eV (77%) too low, the 5 splittings on the surface 0.29 eV (31%) too low and the 3 recombinations 0.28 eV (22%) too high. In rev-vdW-DF2, 29 differences between them of over 0.2 eV (0.87 on average) were 58% off, and 86% had the right sign. So rev-vdW-DF2 missed our pass mark (0.2 eV and 25%, with differences under 50% off and 85% right in sign). RPBE met it. Trends between faces are barely tested. No measured case had a halogen, a precursor or a large ligand, or was on Mo or a silicide.", "That check is of clean faces. Among spectators only two values were checked, water's binding among O on Ru and CO's barrier to burning among O on Rh (with 0.44 of a layer, against the measured 0.5), and the mean absolute error was 0.18 eV (20% of the mean size) in rev-vdW-DF2, 0.33 (37%) in r²SCAN+rVV10, 0.18 (21%) in optB88-vdW and 0.27 (30%) in RPBE. These are too few for a pass.", "A lower arrangement may exist. A fragment that is no step's reactant has seldom had such a start.", "Of 161 random states and tops on covered faces, a search twice as long from another seed found one lower by over 0.1 eV for 29 (18%), by 1.12 eV at most, and only a higher one for 25. It found one for 1 of the 2 that had none.", "In 14 random cases with no spin in the narrower cells, VASP's r²SCAN+rVV10 gave the saddles' heights over their two ends within 0.008 eV of this program's on average (1.0% of their mean size), and 0.04 eV at worst."], "outcome": "The top is a saddle that was converged on DFT's forces, with a negative curvature along its mode. DFT relaxations from its two sides gave the structures before and after it. Those could stop at 0.05 eV/Å, so either may be a shelf and no true minimum. The saddle's mode hardly changes the reacting H–H distance, so it's mainly another motion, such as a turn, a slide or an approach to the slab.", "top_above_the_reactants_eV": {"covered": {"rev-vdW-DF2": 0.82, "r²SCAN+rVV10": 0.8, "optB88-vdW": 0.89, "RPBE": 1.05, "range": "0.25 eV, 28% of their mean size (0.09 eV without RPBE)"}, "clean": {"rev-vdW-DF2": 0.55, "r²SCAN+rVV10": 0.55, "optB88-vdW": 0.57, "RPBE": 0.66}}, "top_above_the_free_molecule_eV": {"covered": {"rev-vdW-DF2": 0.77, "r²SCAN+rVV10": 0.76, "optB88-vdW": 0.83, "RPBE": 1.05, "range": "0.29 eV, 34% of their mean size (0.07 eV without RPBE)", "signs": "agree"}, "clean": {"rev-vdW-DF2": 0.5, "r²SCAN+rVV10": 0.51, "optB88-vdW": 0.51, "RPBE": 0.67}}, "top_above_the_products_eV": {"covered": {"rev-vdW-DF2": 2.73, "r²SCAN+rVV10": 2.94, "optB88-vdW": 2.63, "RPBE": 2.5, "range": "0.44 eV, 16% of their mean size (0.31 eV without RPBE)"}, "clean": {"rev-vdW-DF2": 1.64, "r²SCAN+rVV10": 1.78, "optB88-vdW": 1.61, "RPBE": 1.47}}, "reaction_energy_eV": {"covered": {"rev-vdW-DF2": -1.92, "r²SCAN+rVV10": -2.15, "optB88-vdW": -1.74, "RPBE": -1.45, "range": "0.70 eV, 39% of their mean size (0.41 eV without RPBE)", "signs": "agree"}, "clean": {"rev-vdW-DF2": -1.09, "r²SCAN+rVV10": -1.23, "optB88-vdW": -1.04, "RPBE": -0.81}}, "rise_of_the_top_from_the_clean_face_eV": {"rev-vdW-DF2": 0.26, "r²SCAN+rVV10": 0.24, "optB88-vdW": 0.31, "RPBE": 0.39, "range": "0.15 eV, 50% of their mean size (0.07 eV without RPBE)", "signs": "agree"}, "rates": {"about": "By transition-state theory, at kT/h over the highest in free energy of the top and the two sides, with no tunnelling, diffusion or count of equivalent paths. Where two fragments meet, a constant is per site, and is to be multiplied by both coverages. The adsorbate's atoms vibrate harmonically on a rigid slab, with imaginary modes and those under 50 cm⁻¹ raised to that, which understates the entropy of what is loosely bound. They leave out the layer's own vibrations and the entropy of its arrangements.", "°C": [200, 300, 400], "forward": {"rev-vdW-DF2_zero_point_change_to_the_top_eV": 0.03, "rev-vdW-DF2_prefactor_over_the_top_at_300_°C_per_s": "4.9e+10", "log10_rate_constant_per_s": {"rev-vdW-DF2": [1.8, 3.3, 4.3], "r²SCAN+rVV10": [2.0, 3.4, 4.4], "optB88-vdW": [1.0, 2.6, 3.7], "RPBE": [-0.7, 1.2, 2.5], "range": [2.7, 2.2, 1.9], "range_without_RPBE": [1.0, 0.8, 0.7]}}, "backward": {"rev-vdW-DF2_zero_point_change_to_the_top_eV": -0.06, "rev-vdW-DF2_prefactor_over_the_top_at_300_°C_per_s": "3.5e+13", "log10_rate_constant_per_s": {"rev-vdW-DF2": [-15.1, -9.9, -6.3], "r²SCAN+rVV10": [-17.3, -11.8, -7.9], "optB88-vdW": [-14.0, -9.1, -5.6], "RPBE": [-12.6, -7.9, -4.6], "range": [4.7, 3.9, 3.3], "range_without_RPBE": [3.3, 2.7, 2.3]}}, "from_the_gas": {"about": "Of an ideal gas that is trapped at every collision, and then either leaves or takes this step, on 15 sites a nm². It assumes a free way to where the path begins, which may be a ready hole in the layer, so the real chance may be orders of magnitude lower.", "collisions_per_site_and_s_at_10_Pa": [57000.0, 52000.0, 48000.0], "log10_chance_per_collision_if_the_way_in_is_free": {"rev-vdW-DF2": [-10.1, -8.5, -7.4], "r²SCAN+rVV10": [-10.0, -8.4, -7.3], "optB88-vdW": [-10.7, -9.0, -7.9], "RPBE": [-13.1, -11.0, -9.6], "range": [3.1, 2.6, 2.3], "range_without_RPBE": [0.7, 0.6, 0.6]}}}, "in_rev-vdW-DF2": {"apart": {"H2*": "it lies clear of the slab", "H*": "H to 1 Al and 2 Ti"}, "along_the_path": {"before": {"eV_against_the_top_on_the_structures_mesh": -0.81, "parting_H1–H2_Å": 0.75, "bonded": "it lies clear of the slab"}, "top": {"eV_against_the_top_on_the_structures_mesh": 0.0, "parting_H1–H2_Å": 0.79, "bonded": "no bond to the slab"}, "after": {"eV_against_the_top_on_the_structures_mesh": -1.22, "parting_H1–H2_Å": 1.97, "bonded": "H to 2 Al and 1 Ti (×2)"}}, "at_the_top": {"bonds_to_the_slab_Å": "none, and the nearest contact is 2.30 Å", "own_bonds_Å": {"H1–H2": 0.79}, "bader_charge_e": -0.14, "bader_charges_e": {"H1": 0.03, "H2": -0.16}, "work_function_eV": {"the_layer_alone": 5.03, "with_it": 4.99}, "wavenumbers_cm-1": "360i 321 386 564 590 3467", "to_the_nearest_spectators_Å": ["H1–I(l) 2.56", "H2–I(l) 2.95", "H1–I(l) 3.30"], "structure_Å": "H1 0.00 0.00 0.46; H2 0.52 -0.32 -0.05; I(l) -1.92 1.14 1.71; I(l) 2.52 -1.43 1.82; I(l) 1.91 2.56 1.29"}}, "notes": ["On the clean face, the saddle's mode hardly changes the reacting H–H distance, so it's mainly another motion, such as a turn, a slide or an approach to the slab."], "doubts": ["Some of these results are doubtful; see the notes after them."], "notes_on_the_results": {"doubts": ["H2*, with the layer, moves an atom of the slab by about 2.17 Å, so it doesn't simply lie on the face as that was cut.", "In rev-vdW-DF2 1 of 7 starts of H2* didn't stay as they were. The lowest of those moved an atom of the surface by 2.4 Å, 0.33 eV below the given state, which may be short-lived.", "H*, with the layer, moves an atom of the slab by about 2.08 Å, so it doesn't simply lie on the face as that was cut.", "In rev-vdW-DF2 3 of 5 starts of H* didn't stay as they were. The lowest of those moved an atom of the surface by 2.4 Å, 0.07 eV below the given state, which may be short-lived.", "The top, with the layer, moves an atom of the slab by about 2.1 Å, so it doesn't simply lie on the face as that was cut.", "The top is taken against the reactant's rearranged layer too."]}, "run_times": ["a search for a fragment's layers with the learned potential PET-MAD (98 atoms): 3,513 s on 16 vCPUs (AMD EPYC).", "anneals by molecular dynamics, and relaxations with a learned potential, and not DFT (94 atoms): 126 s on one shared H100.", "relaxations with a learned potential, and not DFT (94 atoms): 2 s on one shared H100.", "rev-vdW-DF2 relaxation of a slab in our DFT code, 5 runs (94 atoms): 167 to 300 s each on 16 vCPUs (AMD EPYC, Intel Xeon).", "rev-vdW-DF2 single point on a slab in our DFT code, with a search for lower electronic states, 5 runs (94 to 96 atoms): 44 to 853 s each on 16 vCPUs (AMD EPYC, Intel Xeon).", "a search for a fragment's poses with the learned potential PET-MAD (86 atoms): 153 s on 16 vCPUs (Intel Xeon).", "a search for a step's saddles with the learned potential PET-MAD, 2 runs (86 to 96 atoms): 1,775 to 3,507 s each on 16 vCPUs (AMD EPYC, Intel Xeon).", "a search for a fragment's poses among spectators with the learned potential PET-MAD (96 atoms): 1,103 s on 16 vCPUs (Intel Xeon).", "rev-vdW-DF2 search for a saddle and its ends in our DFT code, with the learned potential PET-MAD choosing the steps, 2 runs (96 atoms): 1,213 to 3,247 s each on 16 vCPUs (AMD EPYC).", "r²SCAN+rVV10 single point on a slab in our DFT code, with a search for lower electronic states, 3 runs (94 to 96 atoms): 165 to 374 s each on 16 vCPUs (AMD EPYC, Intel Xeon).", "optB88-vdW single point on a slab in our DFT code, with a search for lower electronic states, 3 runs (94 to 96 atoms): 55 to 85 s each on 16 vCPUs (AMD EPYC, Intel Xeon).", "RPBE single point on a slab in our DFT code, with a search for lower electronic states, 3 runs (94 to 96 atoms): 42 to 66 s each on 16 vCPUs (AMD EPYC, Intel Xeon).", "rev-vdW-DF2 relaxation of a held top in our DFT code, with the learned potential PET-MAD choosing the steps (96 atoms): 430 s on 16 vCPUs (Intel Xeon).", "rev-vdW-DF2 force constants of an adsorbate by finite differences in our DFT code (96 atoms): 170 s on 16 vCPUs (AMD EPYC)."]}